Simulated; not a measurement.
{"formula": "Mn3Pt", "space_group": "I4/mmm", "property": "surface energy and work function", "of": {"face": "(1 1 2)", "termination": "Mn3Pt, with Mn3Pt at 2.23 Å beneath it as cut"}, "method": {"name": "r²SCAN on a slab", "program": "dft", "known_error": "In our r²SCAN tests on four faces of Fe and Ni, work functions were 0.25 to 1.0 eV too low, and Fe's mean surface energy matched measurement; other magnets' are untested."}, "notes": ["The slab was started in the crystal's magnetic order, and no other was tried at the face.", "The surface stress is rough: in our test on one face of a metal, it went from 0.8 to 1.9 N/m with the mesh and the thickness.", "The moments are sizes, for each element's outermost atoms, however deep those lie. Each is within a sphere whose radius is about 0.4 of its atom's shortest bond, so a change in that bond at the face changes the value by that alone.", "The cut breaks 23.0 Mn–Mn (2.68 to 2.82 Å) and 23.0 Mn–Pt (2.71 to 2.77 Å) bonds per nm², for the two new faces together.", "The slab is bare and stoichiometric. A learned potential (PET-OMat) chose its cut and starting positions, from which r²SCAN relaxed it. A reconstruction may have been missed, and no other thickness was tried.", "The values leave out spin–orbit coupling.", "The remaining notes are on the crystal's structure and ground state.", "r²SCAN can give a metal moments that are too large, or that the real one lacks, and can choose the wrong order.", "r²SCAN's large moments on Mn made several metals' volumes over 5% too large in our tests."], "caution": "The crystal's structure or ground state is in some doubt; see the notes after the results.", "values": {"surface_energy_J_per_m2": 1.71, "work_function_eV": 4.44, "tensile_surface_stress_averaged_over_directions_N_per_m": 1.2, "outer_atoms_move_out_from_slab_middle_A": {"Mn": 0.05, "Pt": -0.09}, "moment_within_spheres_of_topmost_atoms_μB": {"Mn": 4.11}, "their_moment_within_spheres_in_the_crystal_μB": {"Mn": 3.86}}, "structure": {"cell": {"a": 3.914, "c": 7.632}, "sites": [["Mn", "2a", 0, 0, 0], ["Mn", "4d", 0, 0.5, 0.25], ["Pt", "2b", 0, 0, 0.5]], "relaxed_in": "r²SCAN", "starting_structure": "a calculated one from the Alexandria database", "slab": {"atoms": 40, "thickness_A": 11.2, "surface_cell": {"a": 7.16, "b": 7.39, "gamma": 80.9}}}, "ground_state": {"method": "r²SCAN", "program": "dft", "energy_above_hull_meV_per_atom": 0, "magnetic_order": "antiferromagnetic"}, "notes_on_the_results": {"notes": ["The remaining notes are on the crystal's structure and ground state.", "A non-collinear magnetic order, of which none was calculated, is likely to be lower.", "In its magnetic order, a distortion strains the crystal by up to 2.6% and shifts atoms by up to 0.05 Å, which is averaged out in the structure that is given."]}, "run_times": {"this_property": ["The learned potential PET-OMat, first guess at the structure, which DFT may not use (8 atoms): 13 s on 4 vCPUs (AMD EPYC).", "The learned potential PET-OMat, screening and relaxations of candidate slabs, 3 runs (at most 96 atoms): from 28 s (1 face) to 90 s (13 faces) on 16 vCPUs (AMD EPYC), summing to 2.5 min.", "r²SCAN relaxation in a fixed cell, 4 runs (spin-polarised, cell with vacuum): from 2.1 min (16 atoms, 100 k-points, 5 steps) to 3.9 min (40 atoms, 30 k-points, 5 steps) on 16 vCPUs (Intel Xeon), summing to 11 min.", "r²SCAN single point, 8 runs (spin-polarised): from 53 s (16 atoms, 225 k-points, cell with vacuum) to 5.2 min (40 atoms, 64 k-points, cell with vacuum) on 16 vCPUs, summing to 20 min.", "Together these used 8.9 vCPU-hours.", "These runs were for 4 cuts of its faces together."]}}